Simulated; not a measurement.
{"formula": "Pa(SO4)3", "space_group": "P6_3/m", "property": "a calculation that gave no result", "of": {"calculation": "the phonons' Boltzmann equation", "settings": {"functional": "r2SCAN", "temperature": 300, "grain": 100}}, "method": {"name": "the phonons' Boltzmann equation, for the crystal as relaxed in r²SCAN", "program": "dft"}, "notes": ["The remaining notes are on the crystal's structure and ground state.", "Few compounds of Pa have been made, so a missing competing phase is likelier than usual.", "Without a U, r²SCAN can turn an insulating oxide or halide with moments into a metal.", "r²SCAN can give a metal moments that are too large, or that the real one lacks, and can choose the wrong order."], "caution": "The crystal's structure or ground state is in some doubt; see the notes after the results.", "structure": {"cell": {"a": 9.498, "c": 5.497}, "sites": [["Pa", "2c", "1/3", "2/3", 0.25], ["S", "6h", 0.393, 0.095, 0.25], ["O", "6h", 0.083, 0.3935, 0.25], ["O", "6h", 0.2807, 0.1541, 0.25], ["O", "12i", 0.1548, 0.6507, 0.5331]], "relaxed_in": "r²SCAN", "starting_structure": "a calculated one from the Alexandria database"}, "ground_state": {"method": "r²SCAN", "program": "dft", "energy_above_hull_meV_per_atom": 0, "magnetic_order": "ferromagnetic", "kind_of_order_is_decided_in_this_method": false}, "notes_on_the_results": {"notes": ["The conductivity isn't settled, since in 2 of the first 2 pairs of displaced supercells the electrons settled with other magnetic moments than the crystal's at rest. The supercells have other k-points and another smearing than the ground state, which can change a metal's moments too.", "The remaining notes are on the crystal's structure and ground state.", "The magnetic order is undecided, since the lowest states are too close to rank with confidence.", "The ground state's Fermi level lies about 0.1 eV below a gap of about 2.2 eV, with 2 holes between them for every 32 atoms."]}, "run_times": {"this_calculation": ["Drawing of randomly displaced supercells: 4 s on 4 vCPUs (AMD EPYC).", "r²SCAN single point, 4 runs (spin-polarised): from 1.7 min (96 atoms, 18 k-points) to 6.5 min (160 atoms, 12 k-points) on 16 vCPUs (Intel Xeon), summing to 17 min.", "Together these used 4.5 vCPU-hours."]}}